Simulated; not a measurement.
{"formula": "Tl2UPuSe4", "space_group": "P2/m", "property": "a calculation that gave no result", "of": {"calculation": "an absorption spectrum", "settings": {"gap": "HSE06", "wavelength": 589, "thickness": 500}}, "method": {"name": "an absorption spectrum, for the crystal as relaxed in r²SCAN+rVV10", "program": "dft"}, "notes": ["The remaining notes are on the crystal's structure and ground state.", "A partly filled 5f shell has several states in r²SCAN, and a calculation can end in one that is up to 0.1 eV per atom above the lowest, with another gap and another ranking of the magnetic orders.", "The ground state's moments on uranium and plutonium are the spins alone, without the orbital moments that spin–orbit coupling brings. The real moments on uranium and plutonium, and their order, may be quite different, or they may vanish.", "The ground state leaves out spin–orbit coupling, which may narrow its gap.", "The ground state's band edges weren't searched for again with spin–orbit coupling, so its gap with that may be too wide. The ground state's two gaps alone don't show whether spin–orbit coupling has inverted the bands.", "r²SCAN+rVV10 can choose the wrong magnetic order, or give one to a crystal that really has none."], "caution": "The crystal's structure or ground state is in some doubt; see the notes after the results.", "structure": {"cell": {"a": 7.379, "b": 4.248, "c": 8.045, "beta": 107.83}, "sites": [["Tl", "1a", 0, 0, 0], ["Tl", "1e", 0.5, 0.5, 0], ["U", "1f", 0, 0.5, 0.5], ["Pu", "1g", 0.5, 0, 0.5], ["Se", "2m", 0.2358, 0, 0.7101], ["Se", "2n", 0.2626, 0.5, 0.2903]], "relaxed_in": "r²SCAN+rVV10", "starting_structure": "a calculated one from the Alexandria database"}, "ground_state": {"method": "r²SCAN+rVV10", "program": "dft", "energy_above_hull_meV_per_atom": 2, "magnetic_order": "antiferromagnetic", "kind_of_order_is_decided_in_this_method": false}, "notes_on_the_results": {"notes": ["It was stopped before it finished.", "The remaining notes are on the crystal's structure and ground state.", "In its magnetic order, a distortion strains the crystal by up to 0.4%, which is averaged out in the structure that is given.", "In r²SCAN+rVV10, a gap as narrow as this crystal's is often half the real one, or less."]}, "run_times": {"this_calculation": ["r²SCAN+rVV10 single point with independent-particle optics, with its SCF unconverged, 2 runs (32 atoms, 100 k-points, 264 empty bands, spin-polarised): 47 to 68 min each on 32 vCPUs (Intel Xeon).", "r²SCAN+rVV10 single point with independent-particle optics, with its SCF unconverged (32 atoms, 100 k-points, 1 k-point for the optics, 137 empty bands, spin-polarised): 71 min on 16 vCPUs (Intel Xeon).", "r²SCAN+rVV10 single point with independent-particle optics, out of memory (32 atoms, 100 k-points, 264 empty bands, spin-polarised): 4 s on 32 vCPUs (Intel Xeon).", "Together these used 80 vCPU-hours."]}}